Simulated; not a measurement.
{"formula": "RbCdMoF6", "space_group": "Imma", "property": "magnetic ground state among collinear orders", "method": {"name": "r²SCAN+U (U = 2.7 eV on Mo)", "program": "dft", "known_error": "On oxides and halides with a U in our tests, it told rightly whether a magnet has a net moment or is an antiferromagnet in 158 of 184, missed measured ordered moments by 0.3 μB on average, and gave an order to 10 of 11 that really have none. Its competing phases and elements may have used any of our builds. Put on one zero, their energies agreed within 0.13 meV per atom in nine of ten, but about one magnetic run in fifty ended in another state."}, "notes": ["The moments are spins alone, and a site's is that within a sphere whose radius is about 0.4 of its atom's shortest bond. That holds only a third to three quarters of a 4d or 5d ion's spin.", "A label such as F3 counts that element's sites, in the structure's order.", "The gap in r²SCAN+U may be too narrow, but a U on Mo or W can also open a gap in a crystal that is really a metal."], "caution": "Some of these results are doubtful; see the notes after them.", "structure": {"cell": {"a": 7.673, "b": 7.804, "c": 11.229}, "sites": [["Rb", "4e", 0, 0.25, 0.5905], ["Cd", "4c", 0.25, 0.25, 0.25], ["Mo", "4a", 0, 0, 0], ["F", "4e", 0, 0.25, 0.3396], ["F", "4e", 0, 0.25, 0.938], ["F", "16j", 0.1977, 0.0375, 0.1203]], "relaxed_in": "r²SCAN+U (U = 2.7 eV on Mo)", "starting_structure": "a calculated one from the Alexandria database"}, "values": {"magnetic_order": "antiferromagnetic", "kind_of_order_is_decided_in_this_method": true, "net_moment_μB_per_formula_unit": 0.0, "site_moments_μB": {"Mo": [1.73, -1.73], "F3": [0.03, -0.03]}, "list_of_orders": [{"order": "spins opposed in all of the Mo–Mo pairs at 3.90 Å and none at 6.80 Å", "energy_meV_per_magnetic_atom": -1.4}, {"order": "spins opposed in all of the Mo–Mo pairs at 3.90 Å and half at 6.80 Å", "energy_meV_per_magnetic_atom": -1.4}, {"order": "the ground state's order (spins opposed in all of the Mo–Mo pairs at 3.90 Å and all at 6.80 Å)", "energy_meV_per_magnetic_atom": -1.4}, {"order": "spins opposed in half of the Mo–Mo pairs at 3.90 Å and half at 6.80 Å", "energy_meV_per_magnetic_atom": -0.6}, {"order": "parallel spins", "energy_meV_per_magnetic_atom": 0}]}, "ground_state": {"method": "r²SCAN+U", "program": "dft", "energy_above_hull_meV_per_atom": 44}, "notes_on_the_results": {"notes": ["By their coarse meshes of k-points, the list's energies can be several meV off.", "Spins are opposed in all of the Mo–Mo pairs at 3.90 Å. The spins form alternating (011) layers, 3.2 Å apart. The pairs that F bridges at over 140° are Mo–F–Mo at 3.90 Å (141°), all opposed.", "This is the lowest state found from eight collinear starts. The list's distances and energies, per Mo, are from rougher runs with fewer k-points, on the structure relaxed from parallel spins. With the full k-points, and relaxed only where that promised a gain, this state lies 1.4 meV per Mo below parallel spins. Relaxing this order promised next to no gain, so its structure is the one to which the parallel start relaxed. The order that is lowest in the list has no final run to set against this one, so the pattern of the opposed spins is in doubt. The list leaves out further states, from 0.0 up."]}}